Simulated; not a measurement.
{"formula": "GaAl3N4", "space_group": "Cm", "property": "relaxed structure and formation energy", "method": {"name": "r²SCAN", "program": "dft", "known_error": "On compounds other than oxides and halides in our tests, it missed measured formation enthalpies by 0.06 eV per atom and volumes by 1.6% on average. Its competing phases and elements may have used one too. Put on one zero, their energies agreed within 0.13 meV per atom in nine of ten, but about one magnetic run in fifty ended in another state."}, "notes": ["A learned potential took the relaxation's first steps, and DFT finished it. No distortion of lower symmetry was looked for, except any that an order of spins or orbitals brings, so the crystal may be unstable against one.", "The hull is built from a list of measured and predicted phases of these elements, in the same method. Most of those were relaxed by a learned potential and then loosely by DFT, which in a few left the potential's cell as it was.", "A label such as Al1 counts that element's sites, in the structure's order.", "The formation energy is relative to α-Ga, fcc Al and N₂ molecules.", "The gap in r²SCAN is typically 20 to 30% too narrow, by our tests."], "caution": "Some of these results are doubtful; see the notes after them.", "structure": {"cell": {"a": 11.437, "b": 3.125, "c": 5.41, "beta": 118.23}, "sites": [["Ga", "2a", 0, 0, 0], ["Al", "2a", 0.2479, 0, 0.5825], ["Al", "2a", 0.4992, 0, 0.4999], ["Al", "2a", 0.7503, 0, 0.0836], ["N", "2a", 0.1937, 0, 0.1936], ["N", "2a", 0.4357, 0, 0.7633], ["N", "2a", 0.6886, 0, 0.6899], ["N", "2a", 0.9389, 0, 0.2791]], "relaxed_in": "r²SCAN", "before_relaxation": {"source": "an ordered model of a disordered alloy, made by putting other elements into a structure from the Materials Project or the Crystallography Open Database and relaxing it with the learned potential PET-OMat", "space_group": "Cm", "cell": {"a": 11.526, "b": 3.151, "c": 5.457, "beta": 118.25}, "sites": [["Ga", "2a", 0, 0, 0], ["Al", "2a", 0.2481, 0, 0.5829], ["Al", "2a", 0.4994, 0, 0.5], ["Al", "2a", 0.7505, 0, 0.0841], ["N", "2a", 0.1942, 0, 0.1944], ["N", "2a", 0.4357, 0, 0.7624], ["N", "2a", 0.6889, 0, 0.6905], ["N", "2a", 0.939, 0, 0.2799]]}}, "values": {"formation_energy_eV_per_atom": -1.382, "energy_above_hull_meV_per_atom": 5, "cohesive_energy_eV_per_atom": 5.48, "band_gap_eV": 4.1, "gap_is_direct": true, "least_direct_gap_eV": 4.1, "density_g_per_cm3": 4.03, "volume_Å3_per_atom": 10.65, "magnetic_order": "none", "dimensions_of_bonding": 3, "is_polar": true, "nearest_neighbours_Å": {"Al–N": 1.88, "Ga–N": 1.93}, "neighbours": {"Ga": "4 N (2 at 1.93, 1 at 1.94 and 1 at 1.95 Å) [GaN₄ tetrahedron]", "Al1, Al2 and Al3": "4 N at 1.88 to 1.91 Å [AlN₄ tetrahedron, angles 106 to 112°]", "N1 and N4": "3 Al at 1.89 to 1.90 Å and 1 Ga at 1.94 to 1.95 Å", "N2": "2 Al at 1.88 and 1.89 Å and 2 Ga at 1.93 Å", "N3": "4 Al (3 at 1.90 and 1 at 1.91 Å)"}, "shortest_distances_of_other_pairs_Å": {"Ga–Al": 3.09, "Al–Al": 3.09, "Ga–Ga": 3.13}, "lowest_mixture_of_other_formulas": [{"formula": "AlN", "space_group": "P6_3mc", "share_of_atoms": 0.75, "formation_energy_eV_per_atom": -1.631, "structure_is_from": "the Materials Project"}, {"formula": "GaN", "space_group": "P6_3mc", "share_of_atoms": 0.25, "formation_energy_eV_per_atom": -0.653, "structure_is_from": "the Materials Project"}], "energy_above_that_mixture_meV_per_atom": 5}, "measured": ["Measured on Al0.75Ga0.25N (alloy, wurtzite, P63mc): band gap 5.25 eV (film, 300 K, deep-UV photoluminescence).", "Measured on Al3GaN4 (alloy, P63mc): band gap 5.2 eV (film, doped, 295 K, photoluminescence)."], "notes_on_the_results": {"notes": ["Through its 4 N, Ga shares corners with 2 Ga (Ga–N–Ga 108°) and 10 Al. Through their 4 N, Al1 and Al3 each share corners with 3 Ga and 9 Al (Al–N–Al 108 to 112°). Through its 4 N, Al2 shares corners with 4 Ga and 8 Al (Al–N–Al 108 to 112°).", "Another structure of this formula, one from Alexandria in space group Pmn2_1, lies 3 meV per atom below the crystal, which counts as a tie, and has nearly the same volume.", "No moments survive from a start with parallel spins.", "The band gap is direct, at Γ."]}, "run_times": {"relaxation_and_ground_state": ["The learned potential PET-MAD, first guess at the structure, which DFT may not use (8 atoms): 11 s on 4 vCPUs (Intel Xeon).", "r²SCAN single point, 2 runs (8 atoms): 9 s (480 k-points) and 11 s (120 k-points, spin-polarised) on 4 vCPUs (Intel Xeon 6975P-C).", "r²SCAN relaxation (8 atoms, 120 k-points, 4 steps): 11 s on 4 vCPUs (Intel Xeon Platinum 8259CL).", "r²SCAN single point with band energies, 2 runs (8 atoms, 120 k-points): 3 s (bands at 5 k-points) and 12 s (bands at 204 k-points) on 4 vCPUs.", "Together these used 3.8 vCPU-minutes."]}}